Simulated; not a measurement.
{"formula": "Np3PN6", "space_group": "Cmc2_1", "property": "a calculation that gave no result", "of": {"calculation": "a fit to the energies of spin orders", "settings": {"transition": "Curie"}}, "method": {"name": "a fit to the energies of spin orders, for the crystal as relaxed in r²SCAN", "program": "The DFT code for the ground state"}, "notes": ["The remaining notes are on the crystal's structure and ground state.", "A partly filled 5f shell has several states in r²SCAN, and a calculation can end in one that is up to 0.1 eV per atom above the lowest, with another gap and another ranking of the magnetic orders.", "The ground state's moments on neptunium are the spins alone, without the orbital moments that spin–orbit coupling brings. The real moments on neptunium, and their order, may be quite different, or they may vanish.", "r²SCAN puts the filled 5f levels of neptunium too high and the empty ones too low, so the real gap may be much wider than r²SCAN's.", "r²SCAN can choose the wrong magnetic order, or give one to a crystal that really has none."], "caution": "The crystal's structure or ground state is in some doubt; see the notes after the results.", "structure": {"cell": {"a": 8.908, "b": 11.304, "c": 5.305}, "sites": [["Np", "4a", 0, 0.1071, 0], ["Np", "8b", 0.1951, 0.3923, 0.0212], ["P", "4a", 0, 0.3084, 0.5769], ["N", "4a", 0, 0.2941, 0.267], ["N", "4a", 0, 0.444, 0.6906], ["N", "8b", 0.1453, 0.2428, 0.7163], ["N", "8b", 0.1595, 0.0115, 0.2686]], "relaxed_in": "r²SCAN", "starting_structure": "a calculated one from the Open Quantum Materials Database"}, "ground_state": {"method": "r²SCAN", "program": "dft", "energy_above_hull_meV_per_atom": 30, "magnetic_order": "ferromagnetic"}, "notes_on_the_results": {"notes": ["Like atoms have unlike moments in this crystal, so its orders don't differ by their spins' directions alone.", "The remaining notes are on the crystal's structure and ground state.", "A distortion to a lower symmetry strains the crystal by up to 0.6% and shifts atoms by up to 0.09 Å, which is averaged out in the structure that is given."]}}